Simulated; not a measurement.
{"formula": "Na3Tl3PdO8", "space_group": "R-3m", "property": "band gap", "method": {"name": "HSE06, without phonons or spin–orbit coupling, but for the values that name the coupling", "program": "dft", "known_error": "We have no test on such crystals, and in our tests on nine compounds of Pd, Pt or Ir without moments, none an oxide, fluoride or chloride, HSE06 missed the measured gap by 0.3 eV on average, either way."}, "notes": ["The change that spin–orbit coupling makes to the gap is from HSE06 made self-consistent with it."], "structure": {"cell": {"a": 6.623, "c": 16.331}, "sites": [["Na", "9d", 0.5, 0, 0.5], ["Tl", "9e", 0.5, 0, 0], ["Pd", "3a", 0, 0, 0], ["O", "6c", 0, 0, 0.2576], ["O", "18h", 0.147, 0.853, 0.0677]], "relaxed_in": "r²SCAN", "starting_structure": "a calculated one from the Alexandria database"}, "values": {"band_gap_eV": 2.32, "gap_type": "direct", "valence_top_at": "Γ", "conduction_bottom_at": "Γ", "least_direct_gap_eV": 2.32, "band_gap_with_spin_orbit_eV": 2.29, "least_direct_gap_with_spin_orbit_eV": 2.29}, "ground_state": {"method": "r²SCAN", "program": "dft", "energy_above_hull_meV_per_atom": 0, "band_gap_eV": 1.42, "band_gap_with_spin_orbit_eV": 1.38, "magnetic_order": "none"}, "run_times": {"this_property": ["HSE06 single point, 2 runs (15 atoms): 9 s (4×4×4 k-mesh) and 11 s (16 k-points) on 16 vCPUs.", "HSE06+SOC single point (15 atoms, 16 k-points): 83 s on 16 vCPUs (Intel Xeon).", "Together these used 27 vCPU-minutes."]}}